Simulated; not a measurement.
{"material": "amorphous SiO₂/largely crystalline HfO₂ with an oxide layer of Rb, at 10.9×10¹⁴ cations/cm²", "family": "thinner and thicker dipole layers between amorphous silica and largely crystalline hafnia", "design": {"dopant": "Rb", "codopant": null, "share": 50, "cations": 12}, "added_cations_1e14_per_cm2": {"Rb": 10.88}, "method": "Learned potentials made this structure. NEP89 quenched the two films, and PET-MAD relaxed them, and then, with every mass set to 25 u, melted the middle of the stack at 5000 K, held it at 3200 K for 4.5 ps, cooled it to 1400 K in 9 ps and then to 100 K, and relaxed it. r²SCAN at 500 eV (PAW, Γ point, dipole correction) then relaxed it for up to 12 steps, towards 0.12 eV/Å. Atoms tagged 0 stayed where the potentials put them, and those tagged 2 moved as one body. The undoped stacks' and crystalline oxides' values were calculated beforehand in the DFT code, with the same PAW files. A threshold shift is the vacuum step of a blank, which is the same stack with a layer of HfO₂, less this stack's. The blank's layer has as many cations as this one. What HSE06 adds to the blank is taken from a blank with eight. No cell was tested for whether bonds still join the silica to the hafnia.", "check_against_measurements": "At this dose the method failed its check. With La, Al and Y, mean shifts from the blank were 0.37 V off, where predicting no shift gives 0.29, though the three came out in the measured order. From the stack with no layer, which wasn't the check's zero, they were 0.20 V off. The measured values were interpolated or scaled from other doses, and the other elements and quantities are unchecked at this one. No measured shift was compared for Rb.", "limits": "There is no silicon channel, gate metal or fixed charge, and the layer was put at the interface by hand. The potentials have no explicit long-range electrostatics. PET-MAD's energies favour large dipoles more than r²SCAN's do, so it probably exaggerates differences between layers. The slab's free faces can set its gap. The melt's height is fixed by an assumed volume for each oxide, which the added thickness mostly repeats.", "note": "This is one small glass. Its step scatters from glass to glass by 0.6 to 1.2 V, depending on the layer, so only the mean of many is a prediction. A state's shares are as the DFT code divides it among the atoms, and another division would give other shares.", "zero_of_the_shifts": "The blank only adds HfO₂ to HfO₂, which should shift nothing, yet its vacuum step lies 0.41 ± 0.05 V from that of the stack with no layer, for an unknown cause. So the zero of these shifts is unsure by about that much, and those from the blank were mostly more negative than the measured ones.", "threshold_shift_of_all_cells_V": {"mean": -2.973, "standard_error": 0.124, "cells": 98, "mean_from_the_stack_with_no_layer": -2.576}, "r2SCAN": {"vacuum_step_hafnia_less_silica_eV": 0.959, "slab_gap_eV": 2.756, "highest_filled_state_shares": {"O": 0.93, "Si": 0.0, "Hf": 0.04, "Rb": 0.02}, "lowest_empty_state_shares": {"O": 0.66, "Si": 0.31, "Hf": 0.0, "Rb": 0.03}, "threshold_shift_V": -2.951, "largest_force_left_eV_per_angstrom": 0.073, "dopants": {"Rb": {"effective_coordination_number": 5.16, "oxygen_bond_angstrom": 2.859, "share_of_its_oxygens_on_Si": 0.64, "share_of_its_oxygens_on_Hf": 0.36}}, "Si_O_Si_bridges": 46, "oxygens_on_one_Si": 5, "O_O_bonds": 0}, "structure_from_the_learned_potentials": {"cell_angstrom": [10.5, 10.5, 32.0], "elements": "O O Si O Si Si Si O O O O Si O O O O O O O Si O Si O Si O Si Si O O Si O Si O O O O O Si O O Si O Si Si O O Si O O O O Si Si O O O Si O Si O O O O O O O O Si O Si Si O Hf O O Hf O Hf O O Hf O Hf O O O O O Hf Hf O O Hf O O O O Hf O O Hf O O O O O O O Hf Hf O O O O Hf O Hf O Hf Hf O O Hf Hf Hf O O Hf O O Hf O Hf O O O O Hf O Hf O O O O O O Rb O Rb O Rb Rb Rb Rb Rb Rb Rb Rb O Rb Rb O", "tags": "011100011011011010010101011011011011110001000101111110110001100010011101221111111222212112211211212112111122122121222221122211212222211122112121111111111111111111", "positions_angstrom": [[1.367, 3.552, 9.499], [0.172, 5.309, 11.162], [7.02, 4.668, 9.879], [6.367, 5.102, 11.307], [2.68, 0.043, 7.704], [1.785, 3.06, 8.003], [7.221, 2.867, 6.388], [3.866, 9.801, 13.059], [8.07, 9.778, 12.369], [1.906, 1.447, 7.936], [5.826, 0.291, 11.519], [3.124, 8.296, 12.803], [5.672, 4.278, 9.091], [9.863, 9.023, 14.287], [3.599, 4.284, 13.965], [3.459, 10.0, 9.05], [1.081, 0.117, 15.396], [0.466, 3.497, 7.078], [2.461, 7.602, 9.03], [0.464, 1.579, 14.918], [6.526, 1.433, 5.987], [9.461, 10.162, 13.191], [8.234, 2.994, 7.74], [7.336, 10.478, 11.008], [9.153, 5.465, 7.01], [4.476, 5.676, 14.284], [8.63, 2.685, 11.429], [6.089, 9.77, 7.221], [8.345, 1.204, 10.918], [4.963, 0.516, 12.966], [8.081, 5.749, 9.328], [0.411, 8.697, 11.337], [10.241, 2.807, 11.53], [5.876, 3.805, 6.601], [10.451, 2.513, 16.068], [9.734, 7.622, 11.579], [6.081, 5.19, 13.863], [0.87, 3.882, 11.018], [10.291, 7.312, 8.323], [7.688, 7.738, 7.798], [4.943, 3.433, 7.911], [9.643, 1.119, 13.919], [8.811, 6.591, 8.131], [9.366, 3.856, 6.858], [3.839, 0.305, 6.556], [3.96, 8.335, 11.153], [5.399, 0.698, 6.953], [2.204, 3.61, 11.886], [8.408, 5.767, 12.722], [4.396, 6.002, 15.809], [1.751, 8.06, 11.882], [9.995, 6.192, 12.396], [7.135, 4.782, 12.704], [5.242, 8.067, 9.011], [8.053, 3.51, 10.206], [1.75, 2.282, 14.09], [3.756, 8.474, 9.582], [8.5, 3.417, 5.468], [6.584, 8.789, 8.388], [4.031, 1.91, 12.766], [0.25, 6.124, 13.745], [1.533, 9.385, 7.407], [3.312, 3.668, 7.701], [7.314, 9.8, 9.437], [5.853, 0.604, 14.249], [0.505, 9.265, 9.8], [5.182, 1.82, 8.143], [0.892, 8.96, 15.095], [7.758, 3.249, 12.732], [2.921, 3.022, 13.226], [1.046, 8.33, 8.586], [0.136, 10.115, 12.081], [8.394, 9.687, 24.997], [4.896, 0.623, 26.525], [6.363, 3.561, 20.871], [10.452, 2.149, 22.49], [1.59, 9.552, 22.939], [6.472, 5.439, 21.883], [0.668, 8.157, 16.431], [4.892, 9.672, 22.887], [10.03, 5.262, 21.941], [10.141, 5.555, 24.716], [1.389, 4.436, 25.001], [3.144, 0.299, 24.713], [3.142, 5.547, 24.707], [7.007, 8.978, 20.509], [10.144, 0.304, 24.705], [9.588, 5.872, 20.126], [2.984, 7.205, 22.418], [6.643, 7.023, 26.098], [1.391, 0.621, 26.526], [5.176, 6.972, 22.438], [4.955, 1.913, 19.84], [1.389, 3.064, 26.476], [3.087, 8.555, 21.069], [1.952, 1.735, 22.161], [4.888, 3.065, 26.479], [8.148, 7.305, 19.805], [3.141, 3.021, 24.519], [3.649, 0.392, 19.99], [6.497, 2.366, 22.438], [8.39, 5.875, 26.532], [9.589, 8.724, 20.441], [1.216, 4.213, 22.92], [0.765, 6.991, 22.241], [10.22, 3.427, 21.052], [10.142, 8.278, 24.519], [6.642, 8.276, 24.515], [6.544, 8.498, 22.4], [10.143, 7.025, 26.104], [4.893, 5.874, 26.521], [3.051, 5.524, 21.492], [10.144, 3.028, 24.518], [8.364, 9.477, 22.896], [3.143, 7.02, 26.094], [3.143, 8.273, 24.51], [10.144, 1.772, 26.099], [6.644, 0.304, 24.708], [6.644, 1.77, 26.103], [3.148, 3.538, 22.113], [3.462, 3.225, 20.171], [8.394, 0.622, 26.525], [1.392, 9.687, 24.997], [3.143, 1.77, 26.104], [10.288, 8.833, 22.318], [5.032, 4.235, 22.928], [8.392, 8.317, 26.471], [3.245, 0.07, 21.929], [4.892, 8.315, 26.469], [8.395, 3.063, 26.473], [4.892, 4.432, 25.0], [6.644, 5.551, 24.709], [8.393, 4.439, 25.003], [4.502, 1.786, 22.26], [6.479, 0.973, 20.898], [8.862, 0.969, 19.131], [1.395, 8.315, 26.47], [4.894, 9.686, 24.997], [10.33, 0.327, 21.586], [8.388, 0.184, 20.757], [1.395, 5.874, 26.527], [8.278, 4.501, 22.829], [6.638, 3.025, 24.522], [7.986, 7.597, 17.945], [2.184, 8.496, 14.244], [6.489, 6.112, 20.026], [1.097, 1.748, 19.058], [4.005, 6.916, 13.279], [7.199, 2.425, 15.608], [5.386, 2.09, 17.985], [6.364, 7.727, 12.073], [4.902, 8.561, 18.955], [3.884, 0.278, 16.146], [8.369, 3.579, 18.945], [1.508, 5.291, 15.814], [8.62, 6.719, 15.556], [1.194, 7.504, 19.078], [8.857, 9.964, 17.025], [8.402, 1.699, 22.402], [4.675, 4.967, 18.329], [2.17, 0.923, 10.929], [7.916, 6.933, 22.126]]}, "structure_after_r2SCAN": {"cell_angstrom": [10.5, 10.5, 32.0], "elements": "O O Si O Si Si Si O O O O Si O O O O O O O Si O Si O Si O Si Si O O Si O Si O O O O O Si O O Si O Si Si O O Si O O O O Si Si O O O Si O Si O O O O O O O O Si O Si Si O Hf O O Hf O Hf O O Hf O Hf O O O O O Hf Hf O O Hf O O O O Hf O O Hf O O O O O O O Hf Hf O O O O Hf O Hf O Hf Hf O O Hf Hf Hf O O Hf O O Hf O Hf O O O O Hf O Hf O O O O O O Rb O Rb O Rb Rb Rb Rb Rb Rb Rb Rb O Rb Rb O", "tags": "011100011011011010010101011011011011110001000101111110110001100010011101221111111222212112211211212112111122122121222221122211212222211122112121111111111111111111", "positions_angstrom": [[1.367, 3.552, 9.499], [0.15, 5.296, 11.124], [7.01, 4.686, 9.896], [6.357, 5.128, 11.312], [2.68, 0.043, 7.704], [1.785, 3.06, 8.003], [7.221, 2.867, 6.388], [3.862, 9.78, 13.044], [8.065, 9.779, 12.356], [1.906, 1.447, 7.936], [5.809, 0.276, 11.507], [3.104, 8.282, 12.796], [5.672, 4.278, 9.091], [9.848, 8.99, 14.268], [3.586, 4.254, 13.946], [3.459, 10.0, 9.05], [1.05, 0.092, 15.382], [0.466, 3.497, 7.078], [2.461, 7.602, 9.03], [0.449, 1.557, 14.906], [6.526, 1.433, 5.987], [9.451, 10.144, 13.195], [8.234, 2.994, 7.74], [7.322, 10.475, 11.012], [9.153, 5.465, 7.01], [4.433, 5.658, 14.266], [8.604, 2.683, 11.43], [6.089, 9.77, 7.221], [8.312, 1.212, 10.899], [4.948, 0.5, 12.965], [8.081, 5.749, 9.328], [0.394, 8.682, 11.335], [10.219, 2.796, 11.51], [5.876, 3.805, 6.601], [10.443, 2.516, 16.033], [9.72, 7.6, 11.564], [6.05, 5.199, 13.851], [0.854, 3.869, 11.019], [10.291, 7.312, 8.323], [7.688, 7.738, 7.798], [4.943, 3.433, 7.911], [9.635, 1.105, 13.897], [8.811, 6.591, 8.131], [9.366, 3.856, 6.858], [3.839, 0.305, 6.556], [3.961, 8.326, 11.145], [5.399, 0.698, 6.953], [2.186, 3.582, 11.876], [8.404, 5.747, 12.716], [4.328, 5.995, 15.78], [1.747, 8.053, 11.842], [9.987, 6.166, 12.376], [7.116, 4.778, 12.712], [5.242, 8.067, 9.011], [8.032, 3.516, 10.207], [1.74, 2.234, 14.06], [3.756, 8.474, 9.582], [8.5, 3.417, 5.468], [6.584, 8.789, 8.388], [4.019, 1.891, 12.74], [0.282, 6.073, 13.699], [1.533, 9.385, 7.407], [3.312, 3.668, 7.701], [7.314, 9.8, 9.437], [5.856, 0.598, 14.231], [0.505, 9.265, 9.8], [5.182, 1.82, 8.143], [0.878, 8.938, 15.084], [7.727, 3.241, 12.725], [2.906, 2.995, 13.219], [1.046, 8.33, 8.586], [0.113, 10.097, 12.07], [8.263, 9.65, 24.887], [4.765, 0.585, 26.414], [6.223, 3.513, 20.769], [10.315, 2.116, 22.396], [1.47, 9.522, 22.823], [6.335, 5.403, 21.788], [0.669, 8.104, 16.399], [4.759, 9.637, 22.771], [9.907, 5.232, 21.849], [10.01, 5.517, 24.605], [1.258, 4.398, 24.891], [3.013, 0.262, 24.602], [3.011, 5.509, 24.596], [6.878, 8.936, 20.392], [10.013, 0.267, 24.594], [9.478, 5.84, 20.027], [2.879, 7.193, 22.329], [6.513, 6.985, 25.987], [1.261, 0.584, 26.415], [5.05, 6.944, 22.325], [4.847, 1.909, 19.765], [1.258, 3.026, 26.365], [2.961, 8.519, 20.951], [1.817, 1.709, 22.039], [4.758, 3.027, 26.369], [8.026, 7.262, 19.713], [3.01, 2.983, 24.409], [3.536, 0.381, 19.876], [6.374, 2.327, 22.353], [8.26, 5.837, 26.421], [9.46, 8.692, 20.328], [1.08, 4.184, 22.808], [0.628, 6.969, 22.12], [10.083, 3.394, 20.951], [10.011, 8.24, 24.408], [6.512, 8.238, 24.404], [6.416, 8.473, 22.296], [10.012, 6.987, 25.993], [4.762, 5.836, 26.41], [2.909, 5.51, 21.4], [10.013, 2.991, 24.407], [8.234, 9.448, 22.776], [3.013, 6.982, 25.984], [3.012, 8.235, 24.4], [10.014, 1.734, 25.989], [6.514, 0.266, 24.597], [6.513, 1.732, 25.992], [3.009, 3.515, 22.02], [3.334, 3.206, 20.077], [8.263, 0.584, 26.415], [1.262, 9.649, 24.886], [3.012, 1.732, 25.993], [10.166, 8.812, 22.21], [4.902, 4.203, 22.815], [8.262, 8.279, 26.36], [3.118, 0.047, 21.821], [4.761, 8.277, 26.358], [8.264, 3.026, 26.363], [4.762, 4.394, 24.89], [6.513, 5.513, 24.599], [8.262, 4.401, 24.892], [4.368, 1.76, 22.141], [6.345, 0.926, 20.817], [8.696, 0.948, 19.011], [1.264, 8.277, 26.359], [4.763, 9.648, 24.886], [10.202, 0.299, 21.462], [8.254, 0.15, 20.651], [1.264, 5.836, 26.416], [8.141, 4.456, 22.715], [6.507, 2.987, 24.412], [7.888, 7.519, 17.837], [2.148, 8.493, 14.197], [6.375, 6.063, 19.922], [0.969, 1.684, 19.055], [3.959, 6.884, 13.246], [7.255, 2.303, 15.742], [5.291, 2.148, 17.906], [6.337, 7.761, 12.25], [4.77, 8.49, 18.857], [3.847, 0.485, 16.226], [8.232, 3.578, 18.895], [1.507, 5.287, 15.863], [8.691, 6.572, 15.592], [1.12, 7.386, 19.111], [8.878, 9.829, 17.036], [8.276, 1.662, 22.29], [4.55, 4.952, 18.311], [2.154, 0.888, 10.968], [7.782, 6.894, 22.01]]}, "run_times": ["melt and quench of 2 cells with the learned potential PET-MAD, 64 runs (162 atoms): 3,650 to 7,437 s each on 4 vCPUs (AMD EPYC).", "r²SCAN relaxation, 106 runs (162 atoms): 187 to 972 s each on 16 vCPUs (AMD EPYC, Intel Xeon).", "HSE06 single point, 4 runs (162 atoms): 448 to 1,031 s each on 16 vCPUs (AMD EPYC, Intel Xeon).", "r²SCAN relaxation (162 atoms): 435 s on 16 vCPUs (AMD EPYC)."]}